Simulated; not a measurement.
{"formula": "CaNiGe2O6", "space_group": "C2/c", "property": "refractive index and optical absorption", "method": {"name": "r²SCAN+U by independent particles, moved to HSE06's gap, without excitons, local fields, phonons or spin–orbit coupling", "program": "dft", "known_error": "We have no test on magnets, and in our tests on 54 other crystals with direct gaps over 1.2 eV, it missed the refractive index measured below the gap by 3% on average."}, "notes": ["In a magnet one shift for all transitions is crude, and those within an ion's own shell, which colour many such crystals, are missing.", "The onsets share the error of HSE06's gap. In our tests on 44 magnetic insulators of 3d metals, HSE06 missed the measured gap, mostly an edge of absorption, by 0.7 eV on average, and was usually too wide.", "The remaining notes are on the crystal's structure and ground state.", "In our tests on oxides of divalent Mn or Ni, the gap in r²SCAN with a U was mostly too narrow, by up to 1.8 eV.", "r²SCAN+U can choose the wrong magnetic order, or give one to a crystal that really has none."], "values": {"refractive_index_at_long_wavelengths": 1.83, "electronic_permittivity": 3.35, "refractive_index_at_589_nm": 1.86, "refractive_index_at_589_nm_by_polarisation": {"at 16° from c": 1.84, "along b": 1.86, "at 32° from a": 1.89}, "birefringence_at_long_wavelengths": 0.048, "birefringence_at_589_nm": 0.051, "abbe_number": 43, "onset_of_direct_absorption_at_1_per_μm_eV": 4.95, "onset_above_band_gap_eV": 0.59, "onset_of_direct_absorption_at_10_per_μm_eV": 5.56, "direct_absorption_at_589_nm_per_μm": 0, "efficiency_of_an_ideal_solar_cell_0.5_μm_thick_by_direct_absorption_percent": 0.0}, "structure": {"cell": {"a": 10.123, "b": 8.917, "c": 5.414, "beta": 105.36}, "sites": [["Ca", "4e", 0, 0.1973, 0.25], ["Ni", "4e", 0, 0.5877, 0.25], ["Ge", "8f", 0.2152, 0.0987, 0.7763], ["O", "8f", 0.108, 0.4098, 0.1328], ["O", "8f", 0.1371, 0.2645, 0.6587], ["O", "8f", 0.1402, 0.0299, 0.0183]], "relaxed_in": "r²SCAN+U (U = 2.4 eV on Ni)", "starting_structure": "a calculated one from the Materials Project"}, "ground_state": {"method": "r²SCAN+U", "program": "dft", "energy_above_hull_meV_per_atom": 6, "magnetic_order": "antiferromagnetic"}, "notes_on_the_results": {"notes": ["Every transition is moved up by 1.05 eV, which makes the least direct gap 4.36 eV, as in HSE06. That is also its band gap.", "The transition across r²SCAN+U's least direct gap is forbidden or nearly so: its Kane energy 2|p|²/m is under 0.01 eV. The first transition at that point whose mean Kane energy is 1 eV or more lies 0.92 eV higher.", "Direct absorption that is under 1 per μm, but can still matter in a thick piece, begins at the least direct gap of 4.36 eV.", "Some polarisation reaches 1 per μm at 4.81 eV, and at 5.15 eV all of them do, a spread of 0.34 eV. The first polarisation lies at 35° from c and the last at 43° from a, 83° apart.", "Up to 11 eV, the mean ε₂, smoothed, has a peak of 2.8 at 8.3 eV."]}, "run_times": {"this_property": ["HSE06 single point with band energies (40 atoms, 16 k-points, bands at 4 k-points, spin-polarised): 81 s on 32 vCPUs (AMD EPYC).", "r²SCAN+U single point with independent-particle optics, 2 runs (40 atoms, 90 k-points, spin-polarised): 2.1 min (1 k-point for the optics, 99 empty bands) and 67 min (147 empty bands) on 16 vCPUs (AMD EPYC).", "Together these used 19 vCPU-hours."]}}